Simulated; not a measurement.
{"formula": "AgScSe2", "space_group": "P-3m1", "property": "point defect", "of": {"defect": "Sc on Ag's site"}, "method": {"name": "HSE06 supercell at one k-point, with the atoms held where r²SCAN left them after a search in PBEsol, and corrected for its size", "program": "VASP 6.6.1, with our DFT code for the band gap and the permittivities, our DFT code for the step to the valence-band top, our DFT code for the search for higher spins, and pydefect 0.10.1 for the correction", "known_error": "This sort of defect wasn't checked systematically, but donors' levels deeper than 0.1 eV were 0.3 eV from measured ones on average, and anion vacancies' 0.5 eV. Any check of this hybrid's levels against measurement, here or in the notes, used r²SCAN's step from the supercell's highest filled level to the valence-band top. None was repeated with the hybrid's own step, which is used here. That step is calculated in our DFT code, and is taken to be the same in VASP."}, "notes": ["Charges from +2 to 0 were calculated, in a supercell of 48 atoms whose images lie 10.2 Å apart. There, at one mean-value k-point, away from Γ, VASP relaxed ten defect structures with PBEsol, and then, with r²SCAN, the best at each charge that the defect held. A relaxation stops, often at its first step in the second functional, once it is predicted to gain under 4 meV more in the first or 8 meV in the second, and that gain is counted. One that runs out of steps may have up to 50 meV left. The size correction (after Kumagai and Oba) uses a static permittivity of 16 to 27 by axis.", "Where Sc has a partly filled d or f shell, its levels are less sure, since its structures and spins come from semilocal functionals, and a hybrid too can misplace such a shell.", "Only the nearest neighbours are listed, so longer bonds may be left out.", "The remaining notes are on the crystal's structure and ground state.", "r²SCAN puts Cu's and Ag's filled d levels too high, so such a compound's gap is typically 0.6 to 1.1 eV too narrow, and can close."], "caution": "Some of these results are doubtful; see the notes after them.", "values": {"host_band_gap_eV": 1.52, "stable_charges": [2, 1, 0], "further_charges_may_be_stable": true, "transition_levels": [{"charges": "+2/+1", "above_valence_band_eV": 1.16, "below_conduction_band_eV": 0.36}, {"charges": "+1/0", "above_valence_band_eV": null, "below_conduction_band_eV": null}]}, "structure": {"cell": {"a": 3.896, "c": 6.627}, "sites": [["Ag", "1a", 0, 0, 0], ["Sc", "1b", 0, 0, 0.5], ["Se", "2d", "1/3", "2/3", 0.2683]], "relaxed_in": "r²SCAN", "starting_structure": "a calculated one from the Materials Project"}, "ground_state": {"method": "r²SCAN", "program": "our DFT code", "energy_above_hull_meV_per_atom": 0, "magnetic_order": "none"}, "notes_on_the_results": {"notes": ["VASP then ran HSE06 on three of the defect's structures and on the perfect cell, with the atoms held. Those are the states that were stable in r²SCAN or might become so, with any other spin that lay lowest in PBEsol but that neither of the two could hold, and the hybrid hasn't tested any other charge. The valence-band top is the perfect cell's highest level, moved by HSE06's own step from its k-point to the true top, and the gap of 1.5 eV is HSE06's by our DFT code. The step from the perfect cell's highest filled level to the valence-band top is 0.46 eV, by two HSE06 runs in our DFT code on r²SCAN's structures: the perfect supercell at its one k-point, and the crystal's own cell on a k-mesh. Having only one k-point shifts that level, usually downwards through the exact exchange, and counting the step from it cancels that error.", "As the Fermi level rises through the gap, the defect's charge goes from +2 to +1, then 0. (+2/+1) lies 1.16 eV above the valence-band top and 0.36 eV below the conduction-band bottom. (+1/0) isn't settled: at a charge of 0, a further electron may well be held like the one before it, but this method can't show by how much. It isn't known whether the defect can turn negative.", "Counting from the valence-band top, the study from r²SCAN's energies, in the same gap, has (+2/+1) at 1.10 eV; (+1/0) not settled.", "At a charge of +2, it has 6 Se at 2.76 Å and 2 Sc at 3.47 Å, where Ag had 6 Se at 2.87 Å and 2 Sc at 3.31 Å. At a charge of +1, with one unpaired electron and 57% of the atoms' spin on one Sc, it has 6 Se at 2.80 Å and 2 Sc at 3.38 Å, where Ag had 6 Se at 2.87 Å and 2 Sc at 3.31 Å.", "Where a closed shell's last filled and first empty orbitals lay close in energy and were at least partly localised, our DFT code relaxed it in r²SCAN both without spin and as a triplet. For the charge of 0, where they lay 0.16 eV apart, the triplet puts an electron into the conduction band, and so isn't counted as a state of the defect; its total energy is 0.04 eV lower than the closed shell's. With the true, wider gap the defect might hold such a triplet, so the spin at 0 is unsure in r²SCAN. Our DFT code then ran HSE06 on both spins, each held at its own structure in r²SCAN. In HSE06 the triplet at 0 puts a carrier into a band. At the closed shell's structure instead, the triplet puts a carrier into a band. No state with opposed spins and no net moment was sought.", "These further numbers aren't settled. By HSE06's own states, at +2, +1 and 0, (+1/0) lies 0.19 eV inside the conduction band. The energy of so spread an electron depends on the cell. At its one k-point, the perfect crystal's lowest empty level lies 0.41 eV above the conduction-band bottom, and the electron gains up to 0.13 eV by exchange with itself."]}, "run_times": {"this_property": ["Our DFT code, r²SCAN single point (4 atoms, 144 k-points): 5 s on 4 vCPUs (AMD EPYC).", "Our DFT code, HSE06 single point with band energies (4 atoms, 196 k-points, bands at 3 k-points): 34 s on 16 vCPUs (AMD EPYC).", "Our DFT code, r²SCAN single point with band energies (4 atoms, 243 k-points, bands at 4 k-points): 5 s on 4 vCPUs (AMD EPYC).", "Our DFT code, r²SCAN DFPT Γ-point phonons, permittivity and Born charges with their ground state (4 atoms, 196 k-points, 405-point k-mesh for the density and further k-points of its own for the field's response): 72 s on 4 vCPUs (AMD EPYC).", "pydefect, finite-size charge corrections, 10 runs: 2 to 4 s each on 4 vCPUs (AMD EPYC), summing to 24 s.", "Our DFT code, r²SCAN relaxation of a supercell's atoms, to compare its spins, 2 runs (48 atoms, 1 k-point): 45 s (2 steps) and 3.0 min (spin-polarised, 3 steps) on 4 vCPUs (Intel Xeon).", "Our DFT code, HSE06 single point of a supercell, to compare its spins, 3 runs (48 atoms, 1 k-point): from 86 s to 2.7 min (spin-polarised) on 4 vCPUs (Intel Xeon), summing to 6.2 min.", "Our DFT code, HSE06 single point of the perfect supercell for the step to the valence-band top (48 atoms, 1 k-point): 26 s on 16 vCPUs (Intel Xeon).", "Our DFT code, HSE06 single point with band edges for the step to the valence-band top (4 atoms, 256 k-points): 13 s on 16 vCPUs (Intel Xeon).", "Its runs, timed or not, include those on the perfect crystal, and the semilocal search for the defect's structures."]}}